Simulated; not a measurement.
{"formula": "IrPd3B2", "space_group": "Pm", "property": "Bader charges", "method": {"name": "r²SCAN, with Bader's analysis of the density", "program": "our DFT code", "known_error": "In our tests on over 100 crystals, our DFT code's and VASP's mean charges of an element differed by 0.01 e in the median, and by about 0.3 e at most, in perchlorates, where our DFT code's match a calculation with all the electrons."}, "notes": ["A Bader charge is not an oxidation state: in a salt it's usually smaller, and in an alloy it also counts how the atoms share the space.", "Our own script averages the atoms' charges, and gives any maximum of the density on a bond between two like atoms of a non-metal or metalloid to those atoms.", "Electrons between the atoms, as in an electride, count as an atom's unless the density has a maximum there.", "The values leave out spin–orbit coupling."], "values": {"mean_charges_e": {"Ir": -0.44, "Pd": -0.04, "B": 0.28}, "mean_basin_volumes_Å3": {"Ir": 17.5, "Pd": 15.3, "B": 6.2}}, "structure": {"cell": {"a": 4.827, "b": 3.211, "c": 4.903, "beta": 92.2}, "sites": [["Ir", "1a", 0, 0, 0], ["Pd", "1a", 0.2788, 0, 0.5066], ["Pd", "1b", 0.4954, 0.5, 0.9958], ["Pd", "1b", 0.7781, 0.5, 0.5017], ["B", "1a", 0.6474, 0, 0.7543], ["B", "1b", 0.1193, 0.5, 0.2301]], "relaxed_in": "r²SCAN", "starting_structure": "a calculated one from the Open Quantum Materials Database"}, "ground_state": {"method": "r²SCAN", "program": "our DFT code", "energy_above_hull_meV_per_atom": 51, "magnetic_order": "none"}, "run_times": {"this_property": ["Our DFT code, r²SCAN single point with Bader charges (6 atoms, 1,100 k-points): 54 s on 4 vCPUs (Intel Xeon)."]}}